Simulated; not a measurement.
{"film": "amorphous InGaZnO₄ of low density (4.75 g/cm³)", "defect": "one added H", "method": "Plane-wave PAW DFT in VASP 6.6.1, with the potentials In_d, Ga_d_GW, Zn, O and H, at 450 eV, in a periodic amorphous cell of about 72 metal atoms, made self-consistent at the one k-point (¼, ¼, ¼). Each run begins with a rough one in PBEsol, which in a charged cell gives a BRMIX warning, as it starts from neutral atoms. Every run is a single point at a structure that r²SCAN relaxed in our DFT code, in a cell that a learned potential had quenched. A defect's structure is a minimum from a search about one site. It needn't be the lowest there, nor its charge the stable one. The cell has one defect for about 100 O, and a uniform background cancels any charge. Its O are matched to the perfect film's by the least movement, which also names any vacant site, and a distance from the defect is from the nearest of that site and its H. r²SCAN and LAK are meta-GGAs, and HSE06 is a screened hybrid. A quadrupole coupling, as NMR sees it, is C_Q = eQV_zz/h, where V_zz is the largest principal value in size of the electric field gradient at the nucleus, with the atoms at rest and no spin. η is that tensor's asymmetry, from 0 to 1, and near 1 the sign of C_Q means little. Q is 2.85783 for ²H, −25.58 for ¹⁷O, 772 for ¹¹⁵In, 107 for ⁷¹Ga and 122 for ⁶⁷Zn, in mb (Pyykkö, Mol. Phys. 116, 1328, 2018), the last good to 8%. The cores are frozen, so their polarisation is left out. The atoms described are any H, any hydroxyl's O, the nearest metal to any H on metal and, where electrons are trapped, the nearby metal or pair of metals whose spheres gain most s electrons in r²SCAN. Beside an H, those must also match the metals that hold the electrons in our DFT code. If that leaves no O or no metal, the most changed one is added, which is that within 4 Å whose 1s level the defect moves most, up or down. In, Ga and Zn count as bonded to O within 2.65, 2.35 and 2.5 Å, and to H within 2.45, 2.2 and 2.25, and H to O within 1.3.", "film's_making": "The film is modelled by 8 cubic, periodic and stoichiometric cells of 168 atoms, with no surface and no hydrogen of their own. A learned potential cooled each from a melt, at 10 K/ps from 1,900 to 700 K, in a swollen box that it then released, which left it less dense, with wider voids. r²SCAN relaxed the cells to zero pressure, though a cube keeps a shear stress of about 1 GPa, and aged them: it put a vacancy (neutral, and +2) or a proton at each O, or a hydride beside each metal atom, relaxed, undid that and relaxed again, and kept any form that was over 0.04 eV lower with no O–O or metal–metal bond. A wider search can still find lower ones. A sputtered or ALD film isn't made so, and its structure may differ.", "known_errors": "Against PySCF's r²SCAN with all electrons in 11 small molecules, the gradients at In, Ga and Zn were on average 10 to 12% too small with the usual potentials, and 2 to 4% with semicore ones, which free the next s and p shells. With either they were about 4% too small at O, and 3% too large at H. In four cells of amorphous InGaZnO₄, semicore potentials raised In's by 10%, Ga's by 9% and Zn's by 4%. No value here is corrected for that. In five defects' cells with the usual potentials, a cutoff of 600 eV or four k-points moved an element's in r²SCAN by under 1% on average. No larger cell was tried, and no second code has repeated a film.", "lab_check": "Against seven measured couplings of Zn, Ga and O in crystalline oxides and hydroxides, r²SCAN's median miss was 20%, which misses our bar of 15%, LAK's 20% and HSE06's 18%. r²SCAN's were 20 to 26% too small at three Ga, 43% at the one Zn, and up to 17% too large at three O. With semicore potentials, which we tried afterwards, its median miss was 18%. We found none at In or H, or in a film.", "series": "Quadrupole couplings: added H atoms in amorphous InGaZnO₄ of low density (4.75 g/cm³)", "cell": {"name": "cell 3, site 135", "atoms_with_no_defect": "In24 Ga24 Zn24 O96", "side_Å": 13.65, "film's_density_g/cm³": 4.75}, "charge": "−1", "hydrogen_is": "a hydroxyl", "atoms_within_4_Å_of_the_defect_or_described_below,_by_their_numbers_in_this_cell,_xyz_in_Å": "H 168: 0.00 0.00 0.00; O 103: -0.15 -0.28 -0.93; O 135: -0.49 0.78 1.68; Zn 51: 0.74 -2.09 -0.89; O 128: 0.89 -2.05 1.11; In 0: -2.50 0.08 0.52; In 15: 0.34 1.31 -2.20; O 82: -0.02 2.71 -0.59; In 16: 0.66 2.49 1.36; O 153: -2.11 -1.98 0.95; Zn 56: -0.75 -2.19 2.23; O 86: 2.35 -1.59 -2.02; Ga 45: -0.06 0.52 3.44; O 122: 2.61 2.01 1.18; Zn 63: 3.19 1.45 -0.52; O 145: 2.48 1.37 -2.29; O 124: 3.83 -0.26 0.23; O 144: -0.17 -3.76 -1.21; Zn 60: -2.02 -3.39 -0.33; In 5: 3.31 0.28 2.23", "about_this_form": ["In r²SCAN this form's highest filled level lies over the conduction edge or within 0.3 eV of it, so in a larger cell the band may take its electrons.", "Its H is bonded as at charge +1, and metals nearby trap the two further electrons. Except in Ga-rich films with no In, such forms nearly always lie over their site's form at +1 in HSE06, even with the Fermi level at the conduction edge."], "nuclei": [{"nucleus": "²H of atom 168", "is": "a hydroxyl's H", "neighbours_(and_how_many_O_each_metal_has)": "nearest O at 0.982 and 1.92 Å; its O has Zn at 2.02 Å (4 O), In at 2.09 Å (5 O)", "C_Q_MHz": {"r²SCAN": 0.242, "LAK": 0.241, "HSE06": 0.243}, "η": {"r²SCAN": 0.04, "LAK": 0.04, "HSE06": 0.04}}, {"nucleus": "¹⁷O of atom 103", "is": "a hydroxyl's O", "neighbours_(and_how_many_O_each_metal_has)": "Zn at 2.02 Å (4 O), In at 2.09 Å (5 O); H at 0.982 Å", "from_the_defect_Å": 0.98, "in_the_perfect_film": "Zn at 1.95 Å (4 O), In at 2.00 Å (4 O), In at 2.06 Å (5 O)", "moved_from_there_Å": 0.67, "in_the_perfect_film_in_r²SCAN": {"C_Q_MHz": 5.4, "η": 0.37}, "C_Q_MHz": {"r²SCAN": -5.47, "LAK": -5.75, "HSE06": -5.53}, "η": {"r²SCAN": 0.82, "LAK": 0.71, "HSE06": 0.88}}, {"nucleus": "¹¹⁵In of atom 0", "is": "a metal with a share of the trapped electrons", "neighbours": "O at 2.13 and 2.42 Å; nearest metal Zn at 3.34 Å", "from_the_defect_Å": 2.55, "in_the_perfect_film": "O at 2.00, 2.06, 2.07 and 2.08 Å; nearest metal Zn at 2.79 Å", "moved_from_there_Å": 2.19, "s_electrons_gained_in_r²SCAN": 0.37, "in_the_perfect_film_in_r²SCAN": {"C_Q_MHz": -233, "η": 0.98}, "C_Q_MHz": {"r²SCAN": -437, "LAK": -421, "HSE06": -453}, "η": {"r²SCAN": 0.51, "LAK": 0.5, "HSE06": 0.48}}], "other_atoms_within_4_Å": {"columns": "the atom (and its neighbours), its distance from the defect in Å, C_Q in MHz in the perfect film in r²SCAN, the same here in r²SCAN, LAK and HSE06, and η here in r²SCAN", "rows": ["O 135 (In2Ga) 1.91 4.56 4.45 4.05 4.77 0.30", "Zn 51 (4 O) 2.38 18.7 18.6 19.0 19.0 0.79", "O 128 (GaZn2, was InGaZn) 2.50 4.74 4.29 3.95 4.50 0.25", "In 15 (5 O) 2.58 -140 -167 -166 -174 0.84", "O 82 (In2Ga) 2.77 5.71 5.38 4.93 5.66 0.04", "In 16 (4 O) 2.91 266 191 190 200 0.92", "O 153 (InZn2) 3.04 3.98 4.52 4.19 4.57 0.24", "Zn 56 (4 O) 3.22 -24.8 20.2 20.4 -21.4 1.00", "O 86 (InGaZn) 3.48 5.78 6.10 5.71 6.26 0.55", "Ga 45 (4 O) 3.48 9.6 7.4 7.5 7.7 0.72", "O 122 (In2Zn) 3.50 -3.24 3.60 3.25 3.78 0.62", "Zn 63 (4 O) 3.54 21.9 -21.0 -21.1 -22.2 0.76", "O 145 (In2GaZn) 3.64 3.44 3.09 2.81 3.26 0.49", "O 124 (In3Zn, was In2Zn) 3.85 -3.10 -2.61 -2.42 -2.76 0.65", "O 144 (InZn3) 3.95 4.55 3.88 3.61 3.99 0.75", "Zn 60 (4 O) 3.96 18.2 18.0 18.3 18.7 0.85", "In 5 (5 O) 4.00 -39 151 149 159 0.53"]}, "run_times": ["r²SCAN ground state, with core levels and field gradients, in VASP, 2 runs (168 to 169 atoms): 928 to 941 s each on 16 vCPUs (Intel Xeon).", "LAK ground state, with core levels and field gradients, in VASP (169 atoms): 1,074 s on 16 vCPUs (AMD EPYC).", "HSE06 ground state, with core levels and field gradients, in VASP (169 atoms): 2,732 s on 16 vCPUs (AMD EPYC)."]}